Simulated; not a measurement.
{"formula": "C14H8F6N2", "space_group": "P2_1/c", "property": "Bader charges", "method": {"name": "r²SCAN+rVV10, with Bader's analysis of the density", "program": "our DFT code", "known_error": "In our tests on over 100 crystals, our DFT code's and VASP's mean charges of an element differed by 0.01 e in the median, and by about 0.3 e at most, in perchlorates, where our DFT code's match a calculation with all the electrons."}, "notes": ["Sites are numbered by element in the order of the structure's list, and are given only where an element's atoms differ by 0.05 e or more.", "A Bader charge is not an oxidation state: in a salt it's usually smaller, and in an alloy it also counts how the atoms share the space.", "Our own script averages the atoms' charges, and gives any maximum of the density on a bond between two like atoms of a non-metal or metalloid to those atoms.", "The remaining notes are on the crystal's structure and ground state.", "In a crystal of molecules, the gap in r²SCAN+rVV10 was typically 35 to 45% narrower than by G₀W₀ in our tests."], "structure": {"cell": {"a": 4.601, "b": 9.363, "c": 14.585, "beta": 105.61}, "sites": [["C", "4e", 0.0554, 0.1869, 0.0187], ["C", "4e", 0.0546, 0.7408, 0.6488], ["C", "4e", 0.0961, 0.1594, 0.9291], ["C", "4e", 0.1374, 0.7055, 0.9696], ["C", "4e", 0.2435, 0.6487, 0.1374], ["C", "4e", 0.2874, 0.6217, 0.0473], ["C", "4e", 0.3978, 0.5587, 0.2218], ["H", "4e", 0.0228, 0.719, 0.7181], ["H", "4e", 0.1738, 0.1237, 0.0794], ["H", "4e", 0.1752, 0.6832, 0.901], ["H", "4e", 0.2456, 0.0747, 0.9196], ["N", "4e", 0.4842, 0.5096, 0.0411], ["F", "4e", 0.3199, 0.0805, 0.7105], ["F", "4e", 0.2986, 0.0635, 0.2578], ["F", "4e", 0.3274, 0.6022, 0.3016]], "relaxed_in": "r²SCAN+rVV10", "starting_structure": "a measured one from the Crystallography Open Database"}, "values": {"mean_charges_e": {"C": 0.31, "H": 0.09, "N": -0.49, "F": -0.68}, "charges_of_unlike_sites_e": {"C1": -0.02, "C2": 0.01, "C3": -0.02, "C4": -0.01, "C5": -0.01, "C6": 0.39, "C7": 1.84}, "mean_basin_volumes_Å3": {"C": 9.6, "H": 6.4, "N": 12.8, "F": 14.9}}, "ground_state": {"method": "r²SCAN+rVV10", "program": "our DFT code", "energy_above_hull_meV_per_atom": 324, "magnetic_order": "none"}, "notes_on_the_results": {"notes": ["The remaining notes are on the crystal's structure and ground state.", "Its volume ends 8% smaller than in the measured structure from which it began. The calculation leaves out thermal and zero-point expansion."]}, "run_times": {"this_property": ["Our DFT code, r²SCAN+rVV10 single point with Bader charges (60 atoms, 64 k-points): 45 s on 16 vCPUs (AMD EPYC)."]}}